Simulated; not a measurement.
{"formula": "Ba2HoInSe5", "space_group": "Cmc2_1", "property": "piezoelectric response", "method": {"name": "r²SCAN+rVV10, from the Berry phases and stresses of strained cells, the Born charges and the vibrations at Γ, at 0 K, with the response to a field in r²SCAN", "program": "our DFT code", "known_error": "In our tests of r²SCAN on three crystals like wurtzite, d₃₃ was 2 to 20% from the measured one, and a soft crystal's coefficients, or those whose electrons' and atoms' parts largely cancel, can be much further off; none of those tests used our PAW files with 4f in the core."}, "notes": ["The coefficients are the independent ones of one domain, in Voigt's notation, with x along a and y in the plane of a and b. e is for a held strain, and d for a free crystal. Both change sign in the inverted crystal.", "The remaining notes are on the crystal's structure and ground state.", "Ho is calculated as trivalent, with its 4f electrons held in the core, so their moment and levels are left out. Its PAW file is pslibrary's, regenerated with an added f projector that was set by agreement with VASP.", "The gap in r²SCAN+rVV10 is typically 20 to 30% too narrow, by our tests."], "structure": {"cell": {"a": 4.256, "b": 18.779, "c": 13.309}, "sites": [["Ba", "4a", 0, 0.1175, 0], ["Ba", "4a", 0, 0.1329, 0.3686], ["Ho", "4a", 0, 0.2109, 0.6643], ["In", "4a", 0, 0.448, 0.2446], ["Se", "4a", 0, 0.0506, 0.6308], ["Se", "4a", 0, 0.2911, 0.0255], ["Se", "4a", 0, 0.3125, 0.3121], ["Se", "4a", 0, 0.356, 0.6815], ["Se", "4a", 0, 0.495, 0.9161]], "relaxed_in": "r²SCAN+rVV10", "starting_structure": "a calculated one from the Open Quantum Materials Database"}, "values": {"largest_longitudinal_e_C_per_m2": 0.21, "largest_longitudinal_d_pC_per_N": 4.3, "largest_shear_d_pC_per_N": 6.7, "size_of_hydrostatic_d_pC_per_N": 3.7, "largest_longitudinal_g_mV_m_per_N": 37.6, "largest_thickness_coupling_k2_percent": 0.6, "largest_shear_thickness_coupling_k2_percent": 0.6, "largest_clamped_film_e31f_C_per_m2": 0.23, "largest_harvesting_figure_GPa": 0.49, "e_C_per_m2": {"e15": 0.04, "e24": 0.12, "e31": 0.01, "e32": 0.26, "e33": 0.07}, "d_pC_per_N": {"d15": 1.3, "d24": 6.0, "d31": -1.0, "d32": 5.7, "d33": -1.0}, "elastic_constants_GPa": {"C11": 90.4, "C12": 23.5, "C13": 32.6, "C22": 55.4, "C23": 28.3, "C33": 62.3, "C44": 20.5, "C55": 34.2, "C66": 26.0}}, "ground_state": {"method": "r²SCAN+rVV10", "program": "our DFT code", "energy_above_hull_meV_per_atom": 0, "magnetic_order_without_4f_moments": "none"}, "notes_on_the_results": {"notes": ["The longitudinal e is largest in size along (x, y, z) = (0.00, 0.79, 0.62), at +0.21 C/m². Of that, −0.12 comes from the electrons with the atoms held, and +0.33 from the atoms' shifts.", "A plate's most nearly longitudinal thickness vibration has a coupling k² of up to 0.6%, with the plate's normal along (x, y, z) = (0.00, 0.80, 0.60). Along it, the static permittivity with the cell held is 12.9, and the stiffness against stretching is 63 GPa. A shear thickness vibration's k² is up to 0.6%, with the normal along b. Its motion is along (x, y, z) = (0.00, 0.00, 1.00), with an e of 0.12 C/m² in size and a stiffness at zero field of 20.5 GPa. The static permittivity along that normal is 13.1.", "In a film that its substrate holds in the plane, the transverse coefficient e₃₁,f, which is the charge on its faces for a stretch in the plane, is up to 0.23 C/m² in size, with the film's normal along c. With that normal, e₃₁,f is +0.23 C/m² for a stretch along (x, y, z) = (0.00, 1.00, 0.00), against −0.02 for one across that. Of the +0.23, −0.03 comes from the electrons with the atoms held, and +0.26 from the atoms' shifts, to which the vibration at 68 cm⁻¹ (46% Ba, 23% Se, 17% Ho and 14% In, by kinetic energy) gives +0.19. The harvesting figure e₃₁,f²/ε is up to 0.49 GPa, with the normal along c, where the film's relative permittivity is 12.5.", "In size, the largest longitudinal d is 4.3 pC/N, along (x, y, z) = (0.00, 0.83, 0.56). The largest voltage coefficient g of a plate with electrodes on its faces, which is d over the free crystal's permittivity, both along its normal, is 37.6 mV m/N, along (x, y, z) = (0.00, 0.83, 0.56). The largest shear coefficient of any cut is 6.7 pC/N in size, with the field along c, and the shear in the plane normal to the field. The hydrostatic coefficient, which is the polarisation that an equal pressure on all sides gives, is 3.7 pC/N in size. For a field along the polar axis, in whichever sense gives the larger result, the least of the three principal strain coefficients is −1.0 pC/N."]}, "run_times": {"this_property": ["Our DFT code, r²SCAN+rVV10 finite-difference Γ-point phonons with their ground state (18 atoms, 40 k-points): 36 min on 16 vCPUs (Intel Xeon).", "Our DFT code, r²SCAN DFPT permittivity and Born charges with their ground state, 2 runs (18 atoms): 7.7 min (40 k-points, 80-point k-mesh for the field's response in a reduced basis) and 17 min (120 k-points, 576-point k-mesh for the field's response in a reduced basis) on 16 vCPUs.", "Our DFT code, r²SCAN+rVV10 single point with Berry-phase polarisation, 7 runs (18 atoms, 192 k-points): 28 s to 2.6 min each on 16 vCPUs, summing to 9.0 min.", "Together these used 18 vCPU-hours."]}}